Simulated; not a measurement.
{"what": "the O 1s, Ti 2p and Si 2p XPS lines at a defect", "defect": "interstitial O", "place": "1.8 Å from the electrode's outer plane at interface 2", "stack": "amorphous SiO₂ between TiN(001) electrodes with 1.7 more O per nm²", "series": ["XPS lines: Interstitial O, in a stack of amorphous SiO₂ between TiN(001) electrodes with 1.7 more O per nm², by its depth", "XPS lines: Interstitial O at the interface, for amorphous SiO₂ between electrodes, by the electrode"], "model": "The clean cell has 266 atoms and an area of 116 Å², with sides of 10.8 and 10.8 Å. It repeats the electrode and the oxide with no vacuum, so it's a shorted capacitor with two interfaces, whose outer planes of metal are 20.8 Å apart. The electrode is 5 atomic planes of rock-salt TiN(001). It has r²SCAN's lattice. The oxide has 2 O atoms beyond its formula for each interface. The learned potential PET-MAD melted the oxide and cooled it over 19 ps to its bulk's density, with springs that kept the electrode whole, the silica fully bonded and the layers from mixing. r²SCAN took the lowest of 2 such stacks, tried 14 local disturbances on it (none of the last round lowered it by over 0.06 eV), and relaxed its atoms and period. It is one model, and a real interface has many structures. A barrier comes from a straight line through the oxide's inner potentials, extended towards the metal, though in a glass they can bend. ", "method": "XPS binding energies by ΔSCF in VASP 6.6.1, with plane waves to 420 eV and PAW potentials, in the meta-GGA r²SCAN, the meta-GGA LAK and the GGA PBEsol, each self-consistent. A binding energy is the total energy with one core electron taken from one atom, less the ground state's, with the atoms held. The valence electrons relax about the hole. The hole is spherical and has no spin, and the other core electrons are frozen, so there are no multiplets, spin–orbit splittings, satellites or widths. The structures were relaxed beforehand in our DFT code's r²SCAN. The runs have the one k-point (¼, ¼, 0), 0.2 eV of Gaussian smearing and no spin. The electron goes to the Fermi level, so the cell stays neutral. The hole's periodic images are removed by this study's own model of a Gaussian charge between grounded plates, with the oxide's calculated optical permittivity. The metal's electrons screen the hole, partly on its own atom, whose gain is counted in the bands within about 1 eV of the Fermi level. Holes are made only in the metal and within about 5.5 Å of it, since in so small a cell a further one and its images can pull the oxide's conduction band down to the Fermi level. The defect has the lowest form that a search found near its site, from starts that were built by rule or proposed by learned potentials. It's named as it was built, and its bonds show what it became. Only a few of the added and near atoms have a hole. Most near ones were picked for a bond to an added atom or for the largest change of their potential in our DFT code, so they aren't typical. The Fermi level sets its charge. Its own images are removed by that model too, with the static permittivity and a charge that is fitted to the far atoms' levels. The PAW files are N, O, Si_GW and Ti_sv. Where mixing didn't settle, a run went on by direct minimisation, and any error from FEXCP is that first try's.", "known_errors": "Against measurements, this study's HSE06 values (r²SCAN's at metals) were off on average by 0.32 eV (28.4%) in 55 shifts of atoms at interfaces or defects (with the right sign in 50 of the 51 of 0.3 eV or more), 0.33 eV (12.1%) in 16 shifts between layers (with the right sign in 16 of the 16 of 0.3 eV or more) and 0.42 eV (42% of a typical shift of 1 eV) in 38 lines counted from another element's or from a metal's Fermi level. Our marks are 25% with nine right signs in ten for each of the first two groups, and 0.5 eV for the third. By those, the first misses. Without GeO₂'s values, whose miss led us to change Ge's PAW file, the first group was 0.29 eV (26.6%) off, and the first misses. 49 more measured values have no calculated one. A measured peak's assignment to a bonding is itself often inferred, and some were measured on another shell, as Ga's and Ge's 3d. Of the shifts in the first two groups, O's 12 were 0.50 eV (32.1%) off; Si's 36 were 0.20 eV (10.8%) off. As a test of the frozen core, HSE06's shifts between gas molecules were set against all-electron ΔSCF in PySCF: O 1s was, on average over 15 shifts, 0.02 eV (1%) off; Ti 2p was, in one shift, 0.29 eV (7%) too large; Si 2p was, on average over 5 shifts, 0.26 eV (12%) too large. The oxide's binding energies include this model's interface dipole, and are probably too high: against 18 measurements, such stacks' barriers for electrons in our DFT code's HSE06 were 0.8 eV off on average (25%) with oxidised interfaces and 1.3 eV (42%) with stoichiometric ones, mostly too low. In r²SCAN, in two stacks on Ru, a 4 × 4 mesh of k-points lowered the metal's line by 0.12 to 0.13 eV, which can be most of a metal atom's shift, and six of the oxide's by up to 0.06 eV (6% of a shift of 1 eV). In four stacks, twice the area moved eight of the oxide's lines by −0.07 to +0.12 eV. It raised most those whose hole draws part of an electron into the oxide, as happens where the barrier is low. ", "conventions": "A shift is positive where the binding energy is higher, and counts from a layer's mean line in the clean stack: O 1s and Si 2p from that of the amorphous SiO₂ and Ti 2p from that of the electrode. A mean line is that of the layer's regular inner atoms, with their mean initial state and the mean screening of up to three of them. In the oxide they are those 3 to 5.5 Å from the metal, which screens them more than it would a thick film, and so unevenly that this zero is uncertain by a few tenths of an eV. A shift's initial-state part is that of the core's Kohn–Sham level in the ground state, and its final-state part is the rest, which comes from how the hole is screened. Each binding energy is calculated as a difference from the same line in a gas, and put on an absolute scale by the measured O 1s at 539.9 eV in H₂O (as given in Huang, J. Chem. Theory Comput., 20, 7990, 2024), Ti 2p₃/₂ at 465.4 eV in TiCl₄ (as given in Kahk, Faraday Discuss., 236, 364, 2022) and Si 2p at 107.3 eV in SiH₄ (as given in Ozaki, arXiv:1607.05544, 2016). A shift uses no measured value. Bader charges are our DFT code's, in r²SCAN, without the hole. Atoms keep their numbers in the clean stack. A depth counts from the plane that divides two layers, which an interface's own atoms can lie on either side of. Added atoms follow the last. A change is an atom's binding energy with the defect, less its own in the clean stack. Places in Å count from the defect's centre, with z across the layers.", "mean_lines_of_the_clean_stack": [{"line": "Ti 2p", "layer": "electrode", "inner_atoms": 13, "of_which_a_hole_counts_in_the_mean": 1, "shift_eV": "the zero", "Ti 2p₃/₂ binding energy from the Fermi level, eV": {"r²SCAN": 455.09, "LAK": 454.97, "PBEsol": 455.55}, "standard_deviation_of_their_initial_state_shifts_in_PBEsol_eV": 0.05}, {"line": "Si 2p", "layer": "amorphous SiO₂", "inner_atoms": 13, "of_which_a_hole_counts_in_the_mean": 3, "shift_eV": "the zero", "Si 2p binding energy from the Fermi level, eV": {"r²SCAN": 103.73, "LAK": 103.95, "PBEsol": 103.39}, "standard_deviation_of_their_initial_state_shifts_in_PBEsol_eV": 0.28, "part of the line that is screening by the other layers, in the continuum model, eV": -0.71}, {"line": "O 1s", "layer": "amorphous SiO₂", "inner_atoms": 26, "of_which_a_hole_counts_in_the_mean": 3, "shift_eV": "the zero", "O 1s binding energy from the Fermi level, eV": {"r²SCAN": 532.74, "LAK": 532.86, "PBEsol": 532.63}, "standard_deviation_of_their_initial_state_shifts_in_PBEsol_eV": 0.2, "part of the line that is screening by the other layers, in the continuum model, eV": -0.71}], "the_same_atoms_in_the_clean_stack": [{"atom": "Ti20", "place": "in the electrode's outer plane at interface 2", "bonds_angstrom": {"N38": 2.03, "N16": 2.042, "N17": 2.114, "N9": 2.135, "N8": 2.154}, "bader_charge": 1.88, "Ti 2p shift, eV": {"r²SCAN": 0.19, "LAK": 0.22, "PBEsol": 0.13}, "parts_of_PBEsol's_shift_eV": {"initial_state": 0.17, "final_state": -0.04}, "Ti 2p₃/₂ binding energy from the Fermi level, eV": {"r²SCAN": 455.29, "LAK": 455.19, "PBEsol": 455.67}}, {"atom": "Si192", "place": "2.3 Å into the amorphous SiO₂ from the electrode's outer plane at interface 2", "bonds_angstrom": {"O133": 1.619, "O222": 1.656, "O229": 1.687, "N9": 1.739}, "bader_charge": 3.28, "Si 2p shift, eV": {"r²SCAN": -0.76, "LAK": -0.8, "PBEsol": -0.7}, "parts_of_PBEsol's_shift_eV": {"initial_state": 0.02, "final_state": -0.72}, "Si 2p binding energy from the Fermi level, eV": {"r²SCAN": 102.96, "LAK": 103.15, "PBEsol": 102.69}, "its_gain_of_electrons_with_the_hole_in_r²SCAN": 0.05}, {"atom": "O222", "place": "2.7 Å into the amorphous SiO₂ from the electrode's outer plane at interface 2", "bonds_angstrom": {"Si223": 1.635, "Si192": 1.656}, "bond_angles_degrees": [131], "bader_charge": -1.68, "O 1s shift, eV": {"r²SCAN": -0.3, "LAK": -0.33, "PBEsol": -0.28}, "parts_of_PBEsol's_shift_eV": {"initial_state": -0.07, "final_state": -0.21}, "O 1s binding energy from the Fermi level, eV": {"r²SCAN": 532.44, "LAK": 532.53, "PBEsol": 532.35}, "its_gain_of_electrons_with_the_hole_in_r²SCAN": 0.0}], "with_the_defect": [{"place": "1.8 Å into the amorphous SiO₂ from the electrode's outer plane at interface 2", "new_bonds_angstrom": {"N9–Ti43": 2.04, "Ti20–O267": 1.84, "Si192–O267": 1.58}, "broken_bonds_angstrom": {"N9–Si192": 3.23}, "atoms_with_a_hole": [{"atom": "O267", "which": "added", "place": "1.8 Å into the amorphous SiO₂ from the electrode's outer plane at interface 2", "bonds_angstrom": {"Si192": 1.585, "Ti20": 1.842}, "bond_angles_degrees": [134], "bader_charge": -1.43, "O 1s shift, eV": {"r²SCAN": -2.18, "LAK": -2.23, "PBEsol": -2.04}, "parts_of_PBEsol's_shift_eV": {"initial_state": -0.8, "final_state": -1.24}, "O 1s binding energy from the Fermi level, eV": {"r²SCAN": 530.56, "LAK": 530.63, "PBEsol": 530.59}, "its_gain_of_electrons_with_the_hole_in_r²SCAN": -0.01}, {"atom": "Ti20", "which": "bonded to the added O", "place": "in the electrode's outer plane at interface 2", "bonds_angstrom": {"O267": 1.842, "N17": 2.104, "N16": 2.126, "N9": 2.144, "N8": 2.152, "N38": 2.217}, "bader_charge": 2.05, "Ti 2p shift, eV": {"r²SCAN": 0.8, "LAK": 0.84, "PBEsol": 0.66}, "parts_of_PBEsol's_shift_eV": {"initial_state": 0.54, "final_state": 0.12}, "Ti 2p₃/₂ binding energy from the Fermi level, eV": {"r²SCAN": 455.89, "LAK": 455.81, "PBEsol": 456.2}, "change_eV": {"r²SCAN": 0.6, "LAK": 0.63, "PBEsol": 0.53}, "parts_of_PBEsol's_change_eV": {"initial_state": 0.37, "final_state": 0.16}}, {"atom": "Si192", "which": "bonded to the added O", "place": "2.8 Å into the amorphous SiO₂ from the electrode's outer plane at interface 2", "bonds_angstrom": {"O267": 1.585, "O222": 1.586, "O133": 1.608, "O229": 1.691}, "bader_charge": 3.35, "Si 2p shift, eV": {"r²SCAN": -0.64, "LAK": -0.64, "PBEsol": -0.6}, "parts_of_PBEsol's_shift_eV": {"initial_state": -0.38, "final_state": -0.22}, "Si 2p binding energy from the Fermi level, eV": {"r²SCAN": 103.09, "LAK": 103.31, "PBEsol": 102.79}, "its_gain_of_electrons_with_the_hole_in_r²SCAN": 0.01, "change_eV": {"r²SCAN": 0.13, "LAK": 0.16, "PBEsol": 0.1}, "parts_of_PBEsol's_change_eV": {"initial_state": -0.4, "final_state": 0.5}}, {"atom": "O222", "which": "2.5 Å from the defect's centre", "place": "3.4 Å into the amorphous SiO₂ from the electrode's outer plane at interface 2", "bonds_angstrom": {"Si223": 1.574, "Si192": 1.586}, "bond_angles_degrees": [154], "bader_charge": -1.69, "O 1s shift, eV": {"r²SCAN": -0.34, "LAK": -0.36, "PBEsol": -0.31}, "parts_of_PBEsol's_shift_eV": {"initial_state": -0.58, "final_state": 0.27}, "O 1s binding energy from the Fermi level, eV": {"r²SCAN": 532.4, "LAK": 532.5, "PBEsol": 532.32}, "its_gain_of_electrons_with_the_hole_in_r²SCAN": 0.0, "change_eV": {"r²SCAN": -0.04, "LAK": -0.03, "PBEsol": -0.03}, "parts_of_PBEsol's_change_eV": {"initial_state": -0.51, "final_state": 0.48}}], "near_atoms_angstrom": {"O267": [0.0, 0.0, 0.0], "Si192": [0.71, 1.06, -0.94], "Ti20": [0.03, -0.34, 1.81], "O222": [1.95, 0.31, -1.57], "O133": [-0.26, 1.62, -2.1], "N9": [-0.39, 1.75, 2.02], "O229": [1.62, 2.27, -0.18], "O177": [-2.58, 1.08, -0.13], "N8": [2.13, 0.07, 1.97], "N17": [-2.02, -0.78, 1.99], "N16": [0.48, -2.41, 1.95], "O132": [-1.46, -2.88, -0.04], "Ti21": [-2.47, 1.31, 1.77], "Ti13": [1.72, 2.15, 1.99], "Ti24": [-1.54, -2.81, 1.83], "Ti19": [2.51, -1.99, 2.06], "Si223": [2.69, -0.53, -2.68]}, "PBEsol's initial-state changes of the near atoms' lines, with no hole, eV": {"Si192 2p": -0.4, "Ti20 2p": 0.37, "O222 1s": -0.51, "O133 1s": 0.0, "N9 1s": -0.07, "O229 1s": 0.03, "O177 1s": -0.02, "N8 1s": -0.02, "N17 1s": -0.07, "N16 1s": -0.13, "O132 1s": 0.01, "Ti21 2p": 0.04, "Ti13 2p": 0.05, "Ti24 2p": 0.02, "Ti19 2p": 0.03, "Si223 2p": -0.51}}], "agreement_of_the_functionals_on_the_changes": {"margin": 0.1, "all methods": {"on_each_atom's_sign": {"agree": 1, "disagree": 0, "too_close_to_tell": 2}, "on_each_pair's_order": {"agree": 3, "disagree": 0}}, "LAK against r²SCAN": {"on_each_atom's_sign": {"agree": 2, "disagree": 0, "too_close_to_tell": 1}, "on_each_pair's_order": {"agree": 3, "disagree": 0}, "mean_difference": 0.0233, "mean_absolute_difference_as_percent_of_the_mean_size": 9.1, "mean_absolute_difference_in_changes_between_atoms_as_percent_of_their_mean_size": 3.1}, "PBEsol against r²SCAN": {"on_each_atom's_sign": {"agree": 1, "disagree": 0, "too_close_to_tell": 2}, "on_each_pair's_order": {"agree": 3, "disagree": 0}, "mean_difference": -0.03, "mean_absolute_difference_as_percent_of_the_mean_size": 14.3, "mean_absolute_difference_in_changes_between_atoms_as_percent_of_their_mean_size": 12.5}}, "median minutes for one hole on 32 CPUs, with each functional starting from the last one's orbitals": {"PBEsol": 11.5, "r²SCAN": 5.8, "LAK": 6.3}, "run_times": ["single points of the ground state in VASP, in PBEsol, then r²SCAN, then LAK, 2 runs (266 to 267 atoms): 2,282 to 2,598 s each on 32 vCPUs (AMD EPYC).", "single points with a core hole in VASP, in PBEsol, then r²SCAN, then LAK, 14 runs (266 to 267 atoms): 1,004 to 2,075 s each on 32 vCPUs (AMD EPYC, Intel Xeon)."]}